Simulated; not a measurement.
{"formula": "La2CrAl3", "space_group": "R-3m", "property": "magnetic ground state among collinear orders", "method": {"name": "r²SCAN", "program": "dft", "known_error": "On metals of V to Ni other than oxides and halides in our tests, it told rightly whether a magnet has a net moment or is an antiferromagnet in 82 of 96, made strong magnets' net moments 14% too large on average, and gave moments to 13 of 22 that have no magnetic order. Its competing phases and elements may have used any of our builds. Put on one zero, their energies agreed within 0.13 meV per atom in nine of ten, but about one magnetic run in fifty ended in another state."}, "notes": ["The moments are spins alone, and a site's is that within a sphere whose radius is about 0.4 of its atom's shortest bond.", "r²SCAN puts the magnetic metals Cr, Fe and Co too low in energy beside many of their compounds, so one that has been made can seem unstable, most of all where that element is among its competing phases.", "Plain r²SCAN's moments in the antiferromagnetic metals that we tested were about right where the measured ones are large, but 1 to 2 μB too high where those are about 2 μB or less. Plain r²SCAN also gives moments, small or large, to many metals that have no magnetic order."], "caution": "Some of these results are doubtful; see the notes after them.", "values": {"magnetic_order": "antiferromagnetic", "kind_of_order_is_decided_in_this_method": true, "net_moment_μB_per_formula_unit": 0.0, "site_moments_μB": {"La": [0.12, -0.12], "Cr": [3.7, -3.7]}, "list_of_orders": [{"order": "the ground state's order (spins opposed in all of the Cr–Cr pairs at 5.72 Å)", "energy_meV_per_magnetic_atom": -130}, {"order": "spins opposed in 2/3 of the Cr–Cr pairs at 5.72 Å", "energy_meV_per_magnetic_atom": -40}, {"order": "spins opposed in 1/3 of the Cr–Cr pairs at 5.72 Å", "energy_meV_per_magnetic_atom": -7.0}, {"order": "parallel spins", "energy_meV_per_magnetic_atom": 0}]}, "structure": {"cell": {"a": 5.842, "c": 13.706}, "sites": [["La", "6c", 0, 0, 0.3793], ["Cr", "3a", 0, 0, 0], ["Al", "9d", 0.5, 0, 0.5]], "relaxed_in": "r²SCAN", "starting_structure": "a guess, made by putting other elements into a structure that a learned potential had relaxed, and scaling its cell"}, "ground_state": {"method": "r²SCAN", "program": "dft", "energy_above_hull_meV_per_atom": 29}, "notes_on_the_results": {"notes": ["By their coarse meshes of k-points, the list's energies can be several meV off.", "Spins are opposed in all of the Cr–Cr pairs at 5.68 Å and in none at 5.84 Å. The spins form alternating (001) layers, 4.6 Å apart.", "This is the lowest state found from four collinear starts. The list's distances and energies, per Cr, are from rougher runs with fewer k-points, on the structure relaxed from parallel spins. With the two compared states relaxed and with the full k-points, this state lies 148 meV per Cr below parallel spins."]}}